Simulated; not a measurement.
{"formula": "Ti3Rh", "space_group": "Cmcm", "property": "orbital make-up of the electronic states", "method": {"name": "r²SCAN, with Löwdin's projections of the states", "program": "our DFT code", "known_error": "In our tests on 61 crystals, our DFT code and VASP agreed within 0.05 eV on a centre and 1 point on a share nine times in ten, but another choice of orbitals often changes a share by 10 to 60% of itself, and typically moves a centre by 0.1 eV, or by 0.3 for an early metal's d and 0.7 for a metal's p."}, "notes": ["Our DFT code projects the states on free atoms' orbitals, made orthogonal by Löwdin's method, and our own script averages over energy, so counts and shares are approximate.", "A shell's centre is the mean energy of the middle 80% of its filled states, over all its element's atoms, and its marks are the means around their 10% and 90% points. Its count includes its share of the bonds, so a formally empty shell has one too.", "Energies are from the Fermi level, and states are counted down to −12 eV, or −17 for Ti 3d. A shell may have gaps between its marks, so its centre is a mean and needn't be a level. Weight in a distant band can pull a mark far out, and the centre too.", "Densities of states are of both spins, and are converged to about 5%, except beside narrow peaks and in dips. Those at the Fermi level are averaged over about 0.1 eV, so beside a steep edge they take in its tail.", "The rest of the states lies in shells that aren't named, such as most elements' outer s, or in no orbital, as between the atoms. Most metals' empty p shells aren't projected on, so their neighbours' counts and shares take in part of that weight.", "The remaining notes are on the crystal's structure and ground state.", "r²SCAN can give a metal moments that are too large, or that the real one lacks, and can choose the wrong order."], "caution": "The crystal's structure or ground state is in some doubt; see the notes after the results.", "values": {"filled_shells": {"Ti 3d": {"electrons_per_atom": 2.9, "centre_eV": -1.67, "lower_mark_eV": -3.8, "upper_mark_eV": -0.5}, "Rh 4d": {"electrons_per_atom": 8.3, "centre_eV": -3.39, "lower_mark_eV": -4.3, "upper_mark_eV": -2.1}}, "states_at_the_fermi_level_per_eV_per_atom": 0.62, "mean_states_per_eV_per_atom_in_ranges_from_the_fermi_level": {"−1.5 to 0 eV": 1.02, "−0.3 to 0 eV": 0.51, "0 to 0.3 eV": 0.85, "0 to 1.5 eV": 1.36}, "shares_at_the_fermi_level_percent": {"Ti 3d": 79, "Rh 4d": 6, "the rest": 15}, "states_at_the_fermi_level_per_eV_per_atom_of_its_element": {"Ti 3d": 0.66, "Rh 4d": 0.14}}, "structure": {"cell": {"a": 6.395, "b": 8.88, "c": 4.422}, "sites": [["Ti", "4c", 0, 0.1096, 0.25], ["Ti", "8g", 0.2417, 0.3755, 0.25], ["Rh", "4c", 0, 0.6284, 0.25]], "relaxed_in": "r²SCAN", "starting_structure": "a calculated one from the Open Quantum Materials Database"}, "ground_state": {"method": "r²SCAN", "program": "our DFT code", "energy_above_hull_meV_per_atom": 32, "magnetic_order": "antiferromagnetic"}, "notes_on_the_results": {"notes": ["Within 1.5 eV of the Fermi level the density of states, per eV and atom and averaged over about 0.1 eV, is highest (2.06) at +0.85 eV. Within 1.5 eV of the Fermi level it is lowest (0.48) at −0.15 eV.", "The remaining notes are on the crystal's structure and ground state.", "Another structure of this formula, one built by analogy with a form of Ti₃Ru, in space group Immm, lies 7 meV per atom below the crystal."]}, "run_times": {"this_property": ["Our DFT code, r²SCAN single point with density of states (16 atoms, 192 k-points, 1,320-point k-mesh for the density of states, spin-polarised): 86 s on 16 vCPUs (AMD EPYC)."]}}